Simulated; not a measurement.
{"material": "MoGe2", "space_group": "Pnma (62)", "method": "Plane-wave PAW DFT in our DFT code, on a perfect, fully ordered crystal, which may really be disordered, or stable only at another pressure or temperature. The main method, r²SCAN, relaxed it at 0 K within its space group, and searched its primitive cell for a lower electronic or magnetic state. Its Fermi surface is in r²SCAN, PBEsol, LAK (the meta-GGA of Lebeda, Aschebrock and Kümmel), HSE06 and r²SCAN with spin–orbit coupling, all from that structure and any moments, with no further search. Spin–orbit coupling is left out unless it's named. The interpolated bands were cut into sheets at a row of energies, for a thermal mean at 295 K, and Chambers's formula was summed over the electrons' semiclassical orbits on them, without magnetic breakdown. Except in any section on phonons, the scattering isn't calculated. Every state is assumed to have either the same mean free path λ or the same relaxation time, whose size then cancels from the weak-field Hall coefficient.", "definitions": "The Hall tensor R is that of E = (R B) × J, and is negative for electrons. Its mean is a third of its trace. The Hall density is 1/|eR|, from that mean, and counts the carriers only for a single round pocket. ρλ is the resistivity times an equal path, and its mean is that of the mean conductivity. The Hall mobility is the size of the mean R over the mean resistivity, so in an anisotropic metal it mixes directions. It's left out where the anisotropy is extreme, or puts it above the mobility for every choice of axes. The ballistic conductance is per area of the named plane. x lies along a, y in the plane of a and b, and z at right angles to both.", "tests": "Our tests, as shares of a Hall tensor's largest component (or of 0.5e-10 m³/C, if that is more), for assumed scattering: in the main method, finer meshes and sheets moved about 4,000 metals' tensors at 0 K by a median 0.3%, about one in 100 by over 10%, and the worst by 56%. Our own sum over the triangles stands in for the orbits where the usual sheets failed, where ρλ differs over tenfold between directions, or where the tensors at 0 and 295 K lie very far apart. In PBEsol, VASP with BoltzTraP2 repeated 131 cells of up to 8 atoms within a median 2.5% for equal paths and 5% for equal times, though a tenth were over about 20% off, and the worst 73%. The finer settings moved the mean transverse magnetoresistance at 100 T nm by a median 0.3% of itself and up to 20%, where it's over 0.001%. HSE06's k-mesh is twice as coarse as the others', and neither it nor the phonons' meshes were tested.", "lab_check": "Our Hall coefficients missed their lab check, which was fixed beforehand for equal paths. In 15 nonmagnetic compounds at room temperature, two of them silicides and none an aluminide, the main method's differed from the measured ones by a median 59%, with one sign wrong, and 5 of 14 elements' signs were wrong too. For equal times the compounds' differed by 57%, with no sign wrong. With the phonons' own scattering they differed by 39%, with no sign wrong, in the 14 that gave a value. Most of the measurements are of films or were read off figures, and three doubtful ones were left out. Other studies of three of our worst misses, which we looked for only afterwards, differ from those used by up to tenfold and lie nearer to ours, so these figures may overstate our errors up to twofold.", "series": ["The Ge–Mo system: Hall coefficients"], "doubts": ["Some of these results are doubtful; see the notes after them."], "with_the_phonons'_scattering": "Its phonons weren't calculated, so its stability is unchecked too.", "Hall_coefficient_at_295_K_for_assumed_scattering_1e-10_m3_C": {"r²SCAN": {"equal_mean_free_paths": {"field along a": 36.9, "field along b": -49.4, "field along c": -12.9, "mean": -8.46}, "equal_relaxation_times": {"field along a": -2.43, "field along b": -83.8, "field along c": -68.2, "mean": -51.5}}, "PBEsol": {"equal_mean_free_paths": {"field along a": 21.8, "field along b": -40.8, "field along c": -0.798, "mean": -6.6}, "equal_relaxation_times": {"field along a": -2.73, "field along b": -62.8, "field along c": -38.4, "mean": -34.7}}, "LAK": {"equal_mean_free_paths": {"field along a": 55.7, "field along b": -58.8, "field along c": -28.7, "mean": -10.6}, "equal_relaxation_times": {"field along a": -3.83, "field along b": -107.0, "field along c": -110.0, "mean": -73.5}}, "HSE06": {"equal_mean_free_paths": {"field along a": 77.9, "field along b": -68.6, "field along c": -44.2, "mean": -11.7}, "equal_relaxation_times": {"field along a": -11.3, "field along b": -126.0, "field along c": -168.0, "mean": -102.0}}, "r²SCAN with spin–orbit coupling": {"equal_mean_free_paths": {"field along a": 42.7, "field along b": -50.2, "field along c": -10.9, "mean": -6.14}, "equal_relaxation_times": {"field along a": 5.2, "field along b": -77.7, "field along c": -59.6, "mean": -44.0}}}, "its_mean_for_equal_paths": {"sign": "All 5 methods with a value have it negative, though they share that assumption.", "range_across_methods_1e-10_m3_C": 5.56, "as_percent_of_their_mean_size": 64.0}, "from_that_mean": {"r²SCAN": {"sign": "as of electrons", "Hall_density_1e22_per_cm3": 0.738, "Hall_density_per_atom": 0.116, "Hall_mobility_for_each_nm_of_path_cm2_V_s": 0.864}, "PBEsol": {"sign": "as of electrons", "Hall_density_1e22_per_cm3": 0.946, "Hall_density_per_atom": 0.149, "Hall_mobility_for_each_nm_of_path_cm2_V_s": 0.859}, "LAK": {"sign": "as of electrons", "Hall_density_1e22_per_cm3": 0.589, "Hall_density_per_atom": 0.0924, "Hall_mobility_for_each_nm_of_path_cm2_V_s": 0.843}, "HSE06": {"sign": "as of electrons", "Hall_density_1e22_per_cm3": 0.535, "Hall_density_per_atom": 0.0839, "Hall_mobility_for_each_nm_of_path_cm2_V_s": 0.657}, "r²SCAN with spin–orbit coupling": {"sign": "as of electrons", "Hall_density_1e22_per_cm3": 1.02, "Hall_density_per_atom": 0.16, "Hall_mobility_for_each_nm_of_path_cm2_V_s": 0.6}}, "by_band_in_r²SCAN_for_equal_paths": {"about": "The bands near the Fermi level, upwards in energy, but for those with next to no part. Two that a screw axis sticks together on a face of the zone count as one.", "bands": [{"percent_of_the_conductivity": 48.3, "part_of_the_mean_Hall_coefficient_1e-10_m3_C": 43.2}, {"percent_of_the_conductivity": 51.7, "part_of_the_mean_Hall_coefficient_1e-10_m3_C": -51.7}]}, "magnetoresistance": {"about": "The rise of the resistivity in a field, in % and to no finer than 0.001, for equal paths. It depends only on the field times the path. A mean is over fields and currents along x, y and z. These values have no lab check.", "transverse_mean": {"r²SCAN": {"100 T nm": 3.0, "1000 T nm": 97.0}, "PBEsol": {"100 T nm": 2.6, "1000 T nm": 84.0}, "LAK": {"100 T nm": 3.5, "1000 T nm": 110.0}, "HSE06": {"100 T nm": 4.5, "1000 T nm": 150.0}, "r²SCAN with spin–orbit coupling": {"100 T nm": 2.8, "1000 T nm": 94.0}}, "longitudinal_mean": {"r²SCAN": {"100 T nm": 1.1, "1000 T nm": 15.0}, "PBEsol": {"100 T nm": 1.0, "1000 T nm": 15.0}, "LAK": {"100 T nm": 1.3, "1000 T nm": 15.0}, "HSE06": {"100 T nm": 1.7, "1000 T nm": 16.0}, "r²SCAN with spin–orbit coupling": {"100 T nm": 0.8, "1000 T nm": 13.0}}, "in_r²SCAN_at_100_T_nm": {"field along x": {"current along x": 1.2, "current along y": 2.8, "current along z": 3.1}, "field along y": {"current along x": 3.9, "current along y": 1.1, "current along z": 2.1}, "field along z": {"current along x": 3.2, "current along y": 2.7, "current along z": 1.1}}}, "Fermi_surface": {"r²SCAN": {"rho_lambda_1e-16_ohm_m2": {"along a": 105.0, "along b": 88.9, "along c": 102.0, "mean": 98.0}, "mean_speed_1e5_m_s": 3.47, "ballistic_conductance_1e15_S_m2": {"(001)": 0.0736, "(100)": 0.0711, "(010)": 0.0796, "(110)": 0.079, "(101)": 0.0749, "(011)": 0.0807, "(111)": 0.0792}}, "PBEsol": {"rho_lambda_1e-16_ohm_m2": {"along a": 86.4, "along b": 65.9, "along c": 81.2, "mean": 76.8}, "mean_speed_1e5_m_s": 3.29, "ballistic_conductance_1e15_S_m2": {"(001)": 0.0928, "(100)": 0.0875, "(010)": 0.105, "(110)": 0.103, "(101)": 0.093, "(011)": 0.106, "(111)": 0.103}}, "LAK": {"rho_lambda_1e-16_ohm_m2": {"along a": 124.0, "along b": 123.0, "along c": 131.0, "mean": 126.0}, "mean_speed_1e5_m_s": 3.56, "ballistic_conductance_1e15_S_m2": {"(001)": 0.0571, "(100)": 0.0586, "(010)": 0.0597, "(110)": 0.06, "(101)": 0.0605, "(011)": 0.0603, "(111)": 0.0603}}, "HSE06": {"rho_lambda_1e-16_ohm_m2": {"along a": 158.0, "along b": 188.0, "along c": 191.0, "mean": 178.0}, "mean_speed_1e5_m_s": 3.99, "ballistic_conductance_1e15_S_m2": {"(001)": 0.0399, "(100)": 0.0447, "(010)": 0.0403, "(110)": 0.0414, "(101)": 0.0443, "(011)": 0.0409, "(111)": 0.0417}}, "r²SCAN with spin–orbit coupling": {"rho_lambda_1e-16_ohm_m2": {"along a": 112.0, "along b": 92.5, "along c": 104.0, "mean": 102.0}, "mean_speed_1e5_m_s": 3.31, "ballistic_conductance_1e15_S_m2": {"(001)": 0.071, "(100)": 0.0669, "(010)": 0.0762, "(110)": 0.0754, "(101)": 0.0717, "(011)": 0.0776, "(111)": 0.076}}}, "at_0_K": {"Hall_coefficient_1e-10_m3_C": {"r²SCAN": {"equal_mean_free_paths": {"field along a": 43.8, "field along b": -49.2, "field along c": -17.5, "mean": -7.65}, "equal_relaxation_times": {"field along a": 2.5, "field along b": -85.4, "field along c": -76.0, "mean": -53.0}}, "PBEsol": {"equal_mean_free_paths": {"field along a": 29.3, "field along b": -40.5, "field along c": -5.27, "mean": -5.49}, "equal_relaxation_times": {"field along a": -0.928, "field along b": -65.3, "field along c": -44.0, "mean": -36.8}}, "LAK": {"equal_mean_free_paths": {"field along a": 64.9, "field along b": -59.6, "field along c": -32.0, "mean": -8.87}, "equal_relaxation_times": {"field along a": 4.03, "field along b": -106.0, "field along c": -118.0, "mean": -73.5}}, "HSE06": {"equal_mean_free_paths": {"field along a": 91.9, "field along b": -69.3, "field along c": -47.0, "mean": -8.13}, "equal_relaxation_times": {"field along a": 0.174, "field along b": -120.0, "field along c": -178.0, "mean": -99.1}}, "r²SCAN with spin–orbit coupling": {"equal_mean_free_paths": {"field along a": 50.2, "field along b": -49.5, "field along c": -16.1, "mean": -5.15}, "equal_relaxation_times": {"field along a": 11.6, "field along b": -77.1, "field along c": -67.5, "mean": -44.4}}}, "largest_change_of_a_component_with_finer_meshes_and_sheets_in_r²SCAN": {"equal_mean_free_paths": {"1e-10_m3_C": 0.091, "percent_of_the_largest_component": 0.2}, "equal_relaxation_times": {"1e-10_m3_C": 0.21, "percent_of_the_largest_component": 0.2}}}, "copper_calculated_likewise": {"Hall_coefficient_at_295_K_1e-10_m3_C": {"with_the_phonons'_scattering": {"r²SCAN": -0.399, "PBEsol": -0.389, "RPBE": -0.477}, "equal_mean_free_paths": {"r²SCAN": -0.357, "PBEsol": -0.358, "LAK": -0.35, "HSE06": -0.375}, "equal_relaxation_times": {"r²SCAN": -0.452, "PBEsol": -0.453, "LAK": -0.444, "HSE06": -0.472}}, "transverse_magnetoresistance_at_100_T_nm_percent": {"r²SCAN": 0.027, "PBEsol": 0.027, "LAK": 0.027, "HSE06": 0.028}}, "structure_in_r²SCAN": {"conventional_cell": {"lengths_A": [6.3514, 3.4595, 8.5756], "angles_deg": [90.0, 90.0, 90.0]}, "primitive_vectors_A": [[6.3514, 0.0, 0.0], [0.0, 3.4595, 0.0], [0.0, 0.0, 8.5756]], "fractional_sites": [["Mo", 0.2498, 0.25, 0.1709], ["Mo", 0.2502, 0.75, 0.6709], ["Mo", 0.7502, 0.75, 0.8291], ["Mo", 0.7498, 0.25, 0.3291], ["Ge", 0.0634, 0.25, 0.8686], ["Ge", 0.4366, 0.75, 0.3686], ["Ge", 0.9366, 0.75, 0.1314], ["Ge", 0.5634, 0.25, 0.6314], ["Ge", 0.1352, 0.25, 0.4596], ["Ge", 0.3648, 0.75, 0.9596], ["Ge", 0.8648, 0.75, 0.5404], ["Ge", 0.6352, 0.25, 0.0404]]}, "notes_on_the_results": {"doubts": ["In HSE06 its Fermi surface is small, so a slight shift of its bands or slight doping could change these values greatly.", "For a field along at least one axis, the Hall coefficient's sign depends on the scattering.", "In r²SCAN its bands' parts of the mean Hall coefficient for equal paths nearly cancel, so unequal scattering could change even its sign."]}, "run_times": ["r²SCAN relaxation of the crystal, with a search for lower electronic states, in our DFT code (12 atoms): 99 s on 32 vCPUs (AMD EPYC).", "r²SCAN Fermi sheets at 295 K, with their orbits in a magnetic field, in our DFT code (12 atoms): 208 s on 16 vCPUs (AMD EPYC 9755).", "r²SCAN Fermi sheets at 0 K, with their orbits in a magnetic field, in our DFT code, 2 runs (12 atoms): 38 to 97 s each on 16 vCPUs (Intel Xeon).", "PBEsol Fermi sheets at 295 K, with their orbits in a magnetic field, in our DFT code (12 atoms): 129 s on 16 vCPUs (Intel Xeon).", "PBEsol Fermi sheets at 0 K, with their orbits in a magnetic field, in our DFT code (12 atoms): 40 s on 16 vCPUs (Intel Xeon).", "LAK Fermi sheets at 295 K, with their orbits in a magnetic field, in our DFT code (12 atoms): 182 s on 16 vCPUs (Intel Xeon).", "LAK Fermi sheets at 0 K, with their orbits in a magnetic field, in our DFT code (12 atoms): 23 s on 16 vCPUs (AMD EPYC 9R45).", "HSE06 Fermi sheets at 295 K, with their orbits in a magnetic field, in our DFT code (12 atoms): 101 s on 16 vCPUs (AMD EPYC).", "HSE06 Fermi sheets at 0 K, with their orbits in a magnetic field, in our DFT code (12 atoms): 87 s on 16 vCPUs (Intel Xeon).", "r²SCAN with spin–orbit coupling Fermi sheets at 295 K, with their orbits in a magnetic field, in our DFT code (12 atoms): 413 s on 16 vCPUs (Intel Xeon).", "r²SCAN with spin–orbit coupling Fermi sheets at 0 K, with their orbits in a magnetic field, in our DFT code (12 atoms): 92 s on 16 vCPUs (AMD EPYC)."]}